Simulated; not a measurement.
{"formula": "Cs2CoPdO4", "space_group": "C2/m", "property": "effective masses", "method": {"name": "r²SCAN+U+rVV10 without spin–orbit coupling or phonons, as the bare bands' conductivity masses, averaged over each edge's carriers at 300 K", "program": "The DFT code and BoltzTraP2 26.3.1"}, "notes": ["A carrier's mass is the harmonic mean over directions.", "The distance to the next band is the least at one k-point, among the states within 0.1 eV of the edge.", "The moments are held in their order, which a real crystal may have lost at 300 K. Another order, even of nearly the same energy, can halve or double a heavy mass.", "Values are capped at 50 mₑ. A heavier mass is only rough, and the interpolation's noise can make it far too light.", "These masses can depend strongly on the U, and with the same U two codes differed by a quarter in one of our tests. Real carriers in such a crystal may hop as small polarons, which are left out.", "The remaining notes are on the crystal's structure and ground state.", "In our tests on oxides, the gap in r²SCAN with a U missed measured ones by 0.5 eV on average, and was about as often too wide as too narrow.", "r²SCAN+U+rVV10 can choose the wrong magnetic order, or give one to a crystal that really has none.", "With a U, an order of the d orbitals can distort a crystal far more than it really does."], "caution": "Some of these results are doubtful; see the notes after them.", "structure": {"cell": {"a": 7.475, "b": 12.473, "c": 4.978, "beta": 130.33}, "sites": [["Cs", "4g", 0, 0.3131, 0], ["Co", "2a", 0, 0, 0], ["Pd", "2d", 0, 0.5, 0.5], ["O", "8j", 0.2262, 0.0994, 0.2408]], "relaxed_in": "r²SCAN+U+rVV10 (U = 2.3 eV on Co)", "starting_structure": "a calculated one from the Alexandria database"}, "values": {"electron_mass_mₑ": 12, "electron_masses_by_direction_mₑ": {"at 15° from the normal to the bc plane": 5.3, "at 15° from c": 24, "along b": "over 50"}, "electron_density_of_states_mass_mₑ": 14, "effective_density_of_conduction_states_at_300_K_per_cm3": 1.3e+21, "distance_to_the_next_conduction_band_of_its_spin_eV": 0.73, "hole_mass_mₑ": 3.4, "hole_masses_by_direction_mₑ": {"normal to the bc plane": 1.2, "along c": "over 50", "along b": "over 50"}, "hole_density_of_states_mass_mₑ": 14, "effective_density_of_valence_states_at_300_K_per_cm3": 1.4e+21, "distance_to_the_next_valence_band_of_its_spin_eV": 0.0}, "ground_state": {"method": "r²SCAN+U+rVV10", "program": "dft", "energy_above_hull_meV_per_atom": 93, "magnetic_order": "antiferromagnetic"}, "notes_on_the_results": {"notes": ["Electrons: 5.32 mₑ at 15° from the normal to the bc plane, 23.9 at 15° from c and 89 along b, with a harmonic mean of 12.4. Their density-of-states mass, with all bands and valleys, is 14.1 mₑ. At the edge's own wavevector, the next band of its spin lies 0.82 eV higher. Among the states within 0.1 eV of the edge, that vertical distance falls to about 0.73 eV.", "Holes: 1.16 mₑ normal to the bc plane, over 75 along c and over 75 along b, with a harmonic mean of 3.43. Their density-of-states mass, with all bands and valleys, is 14.4 mₑ. At the edge's own wavevector, the next band of its spin lies 0.08 eV lower. Among the states within 0.1 eV of the edge, that vertical distance falls to zero.", "The gap of these bands, 0.79 eV, is well under HSE06's, 2.26, but HSE06 can overstate the gaps of such compounds, so either may be the nearer.", "The magnetic cell is twice as large as the crystal's primitive cell. That folds the bands, so the next band can be the same one, brought from another wavevector.", "The remaining notes are on the crystal's structure and ground state.", "The crystal's relaxation began in space group Fddd with 16 atoms in the primitive cell, and didn't keep that symmetry."], "on_the_method": {"known_error": "We have no test on magnets or on bands as narrow as its electrons' and holes', whose masses depend strongly on the functional and the U, and whose real carriers often hop as small polarons."}}, "run_times": {"this_property": ["r²SCAN+U+rVV10 single point with band energies, 6 runs (16 atoms, 5×5×5 k-mesh, spin-polarised): from 20 s (bands at 281 k-points) to 74 s (bands at 320 k-points) on 16 vCPUs, summing to 4.5 min.", "BoltzTraP2, band interpolation and Boltzmann transport (16 atoms, 14 bands, 571 irreducible k-points): 7 s on 4 vCPUs (Intel Xeon).", "Together these used 72 vCPU-minutes."]}}